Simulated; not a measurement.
{"formula": "NaAgAlF6", "space_group": "P4_2nm", "property": "refractive index and optical absorption", "method": {"name": "r²SCAN by independent particles, moved to HSE06's gap, without excitons, local fields, phonons or spin–orbit coupling", "program": "dft", "known_error": "We have no test on magnets, and in our tests on 54 other crystals with direct gaps over 1.2 eV, it missed the refractive index measured below the gap by 3% on average."}, "notes": ["The onsets share the error of HSE06's gap. We have no test on such magnets, and in our tests on 44 magnetic insulators of 3d metals HSE06 missed the measured gap by 0.7 eV on average.", "The remaining notes are on the crystal's structure and ground state.", "r²SCAN can choose the wrong magnetic order, or give one to a crystal that really has none."], "caution": "Some of these results are doubtful; see the notes after them.", "structure": {"cell": {"a": 4.776, "c": 9.778}, "sites": [["Na", "2a", 0, 0, 0], ["Ag", "2a", 0, 0, 0.3246], ["Al", "2a", 0, 0, 0.6609], ["F", "4c", 0.1825, 0.1825, 0.5282], ["F", "4c", 0.1878, 0.1878, 0.8049], ["F", "4c", 0.2367, 0.2367, 0.1651]], "relaxed_in": "r²SCAN", "starting_structure": "a calculated one from the Alexandria database"}, "values": {"refractive_index_at_long_wavelengths": 1.56, "electronic_permittivity": 2.43, "refractive_index_at_589_nm": 1.62, "refractive_index_at_589_nm_by_polarisation": {"across c": 1.66, "along c": 1.54}, "birefringence_at_long_wavelengths": 0.074, "birefringence_at_589_nm": 0.119, "abbe_number": null, "onset_of_direct_absorption_at_1_per_μm_eV": 2.51, "onset_above_band_gap_eV": 0.01, "onset_of_direct_absorption_at_10_per_μm_eV": 3.24, "direct_absorption_at_589_nm_per_μm": 0, "efficiency_of_an_ideal_solar_cell_0.5_μm_thick_by_direct_absorption_percent": 4.8}, "ground_state": {"method": "r²SCAN", "program": "dft", "energy_above_hull_meV_per_atom": 52, "magnetic_order": "antiferromagnetic"}, "notes_on_the_results": {"notes": ["Every transition is moved up by 1.83 eV, which makes the least direct gap 2.51 eV, as in HSE06. That is also its band gap, to within 0.02 eV.", "The transition across r²SCAN's least direct gap is forbidden or nearly so: its Kane energy 2|p|²/m is under 0.01 eV. No transition at that point up to 3.0 eV higher has a mean Kane energy of 1 eV.", "Up to 10 eV, the mean ε₂, smoothed by 0.1 eV, has 5 peaks, of which the lowest in energy and the most prominent are 2.7 at 3.3 eV, 0.82 at 4.6 eV, 1.3 at 5.3 eV and 1.3 at 6.2 eV.", "The mean index rises by 0.0488 from 656 to 486 nm, for an Abbe number of 12.8, which doesn't count, since the crystal absorbs at or near those wavelengths.", "Sunlight (AM1.5G) offers 6.2 mA/cm² above the band gap of 2.50 eV, of which a film 500 nm thick on a mirror, with no reflection at its front, absorbs 2.4. With only the radiative loss of a perfect absorber with that gap, a film's efficiency would be 4.8%. That is as uncertain as the absorption near the edge.", "The shift exceeds the gap that it corrects, so the strength of the absorption near the edge is uncertain. Where that absorption is strong, the index is uncertain too, even at long wavelengths. In a magnet one shift for all transitions is crude, and those within an ion's own shell, which colour many such crystals, are missing.", "The order of its spins splits polarisations that the given structure makes alike, so the spread of the onsets is unsure, and the birefringence may owe something to that order.", "The remaining notes are on the crystal's structure and ground state.", "Without a U, the gap in r²SCAN of a compound with moments on an open d shell can be several times too narrow."]}, "run_times": {"this_property": ["HSE06 single point with band energies (36 atoms, 45 k-points, bands at 9 k-points, spin-polarised): 2.8 min on 32 vCPUs (Intel Xeon).", "r²SCAN single point with independent-particle optics (36 atoms, 96 k-points, 246 bands, k·p interpolation between the k-points, spin-polarised): 4.6 min on 16 vCPUs (Intel Xeon).", "r²SCAN single point with independent-particle optics (36 atoms, 96 k-points, 1 k-point for the optics, 45 empty bands, spin-polarised): 67 s on 16 vCPUs (Intel Xeon).", "Together these used 3.0 vCPU-hours."]}}